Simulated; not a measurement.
{"formula": "Ba2GaGeN", "space_group": "P2_1/m", "property": "shifts of the vibrations at Γ with pressure", "method": {"name": "harmonic modes at Γ, from force constants by displacements in r²SCAN+rVV10, in cells with 1% less and more volume, with the shape and atoms relaxed", "program": "The DFT code, with our own scripts for the modes and their slopes", "known_error": "In our tests on 14 insulators without moments, half of 62 measured slopes, all under 10 cm⁻¹ per GPa, were met within 0.4, and nine in ten within 1.1."}, "notes": ["A Grüneisen parameter is −d ln ν/d ln V, and a slope is that times the frequency over the bulk modulus, both at zero pressure and 0 K.", "In our tests, two codes' Grüneisen parameters differed by up to 0.15 for lines above 170 cm⁻¹, and mostly by up to 0.4 for those from 90 to 150, and none under 90 was compared. For a line near 90 cm⁻¹ that pressure softens fast, they were −5.9 and −4.4.", "Polar modes are taken at their transverse frequencies.", "In our tests on 20 non-magnetic metals in r²SCAN, 1.5 times the k-points along each axis changed the highest line's Grüneisen parameter by 3% or less in 18, and by 10 and 14% in the other two.", "The cell's angles change too, so the axes' changes needn't add up to the volume's.", "The k-points can move a metal's low modes far: in our tests a denser mesh raised one by half in one metal, and made a large imaginary one real in another."], "caution": "The crystal's structure or ground state is in some doubt; see the notes after the results.", "values": {"highest_mode_slope_cm-1_per_GPa": 7.1, "highest_mode_gruneisen_parameter": 0.53, "least_gruneisen_parameter_of_modes_from_50_cm-1": 0.0, "modes": [{"frequency_cm-1": 57, "symmetry": "Ag", "allowed_in": "Raman", "gruneisen_parameter": 0.0, "slope_cm-1_per_GPa": 0.0, "kinetic_energy_and_motion": "Ba 62%, Ga 24%"}, {"frequency_cm-1": 60, "symmetry": "Bg", "allowed_in": "Raman", "gruneisen_parameter": 2.0, "slope_cm-1_per_GPa": 2.7, "kinetic_energy_and_motion": "Ba 81%"}, {"frequency_cm-1": 68, "symmetry": "Au", "allowed_in": "infrared", "gruneisen_parameter": 1.6, "slope_cm-1_per_GPa": 2.5, "kinetic_energy_and_motion": "Ba 100%"}, {"frequency_cm-1": 73, "symmetry": "Bg", "allowed_in": "Raman", "gruneisen_parameter": 1.1, "slope_cm-1_per_GPa": 1.8, "kinetic_energy_and_motion": "Ba 86%"}, {"frequency_cm-1": 76, "symmetry": "Ag", "allowed_in": "Raman", "gruneisen_parameter": 0.0, "slope_cm-1_per_GPa": 0.1, "kinetic_energy_and_motion": "Ba 61%, Ge 37%"}, {"frequency_cm-1": 78, "symmetry": "Bu", "allowed_in": "infrared", "gruneisen_parameter": 1.4, "slope_cm-1_per_GPa": 2.3, "kinetic_energy_and_motion": "Ba 93%"}, {"frequency_cm-1": 79, "symmetry": "Ag", "allowed_in": "Raman", "gruneisen_parameter": 1.3, "slope_cm-1_per_GPa": 2.4, "kinetic_energy_and_motion": "Ba 62%, Ge 19%, Ga 16%"}, {"frequency_cm-1": 91, "symmetry": "Bu", "allowed_in": "infrared", "gruneisen_parameter": 2.1, "slope_cm-1_per_GPa": 4.2, "kinetic_energy_and_motion": "Ge 73%, Ba 26%"}, {"frequency_cm-1": 95, "symmetry": "Au", "allowed_in": "infrared", "gruneisen_parameter": 1.6, "slope_cm-1_per_GPa": 3.5, "kinetic_energy_and_motion": "Ba 36%, Ge 35%, Ga 26%"}, {"frequency_cm-1": 95, "symmetry": "Bg", "allowed_in": "Raman", "gruneisen_parameter": 1.0, "slope_cm-1_per_GPa": 2.2, "kinetic_energy_and_motion": "Ge 41%, Ba 31%, Ga 27%"}, {"frequency_cm-1": 98, "symmetry": "Ag", "allowed_in": "Raman", "gruneisen_parameter": 2.5, "slope_cm-1_per_GPa": 5.4, "kinetic_energy_and_motion": "Ba 50%, Ge 47%"}, {"frequency_cm-1": 114, "symmetry": "Bu", "allowed_in": "infrared", "gruneisen_parameter": 1.5, "slope_cm-1_per_GPa": 3.7, "kinetic_energy_and_motion": "Ba 67%, Ga 21%"}, {"frequency_cm-1": 116, "symmetry": "Ag", "allowed_in": "Raman", "gruneisen_parameter": 1.1, "slope_cm-1_per_GPa": 2.8, "kinetic_energy_and_motion": "Ba 79%"}, {"frequency_cm-1": 123, "symmetry": "Bu", "allowed_in": "infrared", "gruneisen_parameter": 1.2, "slope_cm-1_per_GPa": 3.1, "kinetic_energy_and_motion": "Ge 41%, Ba 40%, Ga 18%"}, {"frequency_cm-1": 126, "symmetry": "Ag", "allowed_in": "Raman", "gruneisen_parameter": 1.2, "slope_cm-1_per_GPa": 3.4, "kinetic_energy_and_motion": "Ba 43%, Ga 28%, Ge 27%"}, {"frequency_cm-1": 135, "symmetry": "Bu", "allowed_in": "infrared", "gruneisen_parameter": 0.6, "slope_cm-1_per_GPa": 1.7, "kinetic_energy_and_motion": "Ga 53%, Ba 41%"}, {"frequency_cm-1": 145, "symmetry": "Ag", "allowed_in": "Raman", "gruneisen_parameter": 0.8, "slope_cm-1_per_GPa": 2.7, "kinetic_energy_and_motion": "Ga 53%, Ba 41%"}, {"frequency_cm-1": 211, "symmetry": "Bg", "allowed_in": "Raman", "gruneisen_parameter": 1.65, "slope_cm-1_per_GPa": 7.7, "kinetic_energy_and_motion": "Ge 40%, N 30%, Ga 29%; stretches Ga–Ge"}, {"frequency_cm-1": 213, "symmetry": "Au", "allowed_in": "infrared", "gruneisen_parameter": 1.63, "slope_cm-1_per_GPa": 7.7, "kinetic_energy_and_motion": "Ge 47%, Ga 41%; stretches Ga–Ge"}, {"frequency_cm-1": 222, "symmetry": "Ag", "allowed_in": "Raman", "gruneisen_parameter": 0.83, "slope_cm-1_per_GPa": 4.0, "kinetic_energy_and_motion": "Ga 53%, Ge 36%; shifts GaN groups"}, {"frequency_cm-1": 228, "symmetry": "Bu", "allowed_in": "infrared", "gruneisen_parameter": 0.81, "slope_cm-1_per_GPa": 4.1, "kinetic_energy_and_motion": "Ga 55%, Ge 34%; shifts GaN groups"}, {"frequency_cm-1": 228, "symmetry": "Au", "allowed_in": "infrared", "gruneisen_parameter": 1.05, "slope_cm-1_per_GPa": 5.3, "kinetic_energy_and_motion": "N 82%, Ga 17%; turns GaN groups"}, {"frequency_cm-1": 246, "symmetry": "Bg", "allowed_in": "Raman", "gruneisen_parameter": 1.11, "slope_cm-1_per_GPa": 6.0, "kinetic_energy_and_motion": "N 68%, Ga 23%; turns GaN groups"}, {"frequency_cm-1": 257, "symmetry": "Ag", "allowed_in": "Raman", "gruneisen_parameter": 0.94, "slope_cm-1_per_GPa": 5.3, "kinetic_energy_and_motion": "N 90%; turns GaN groups"}, {"frequency_cm-1": 258, "symmetry": "Bu", "allowed_in": "infrared", "gruneisen_parameter": 0.97, "slope_cm-1_per_GPa": 5.5, "kinetic_energy_and_motion": "N 93%; turns GaN groups"}, {"frequency_cm-1": 578, "symmetry": "Bu", "allowed_in": "infrared", "gruneisen_parameter": 0.57, "slope_cm-1_per_GPa": 7.3, "kinetic_energy_and_motion": "N 87%; stretches Ga–N"}, {"frequency_cm-1": 597, "symmetry": "Ag", "allowed_in": "Raman", "gruneisen_parameter": 0.53, "slope_cm-1_per_GPa": 7.1, "kinetic_energy_and_motion": "N 88%; stretches Ga–N"}], "bulk_modulus_GPa": 45, "percent_change_of_axes_for_1_percent_of_volume": {"a": 0.28, "b": 0.27, "c": 0.48}}, "structure": {"cell": {"a": 7.246, "b": 4.184, "c": 9.265, "beta": 108.86}, "sites": [["Ba", "2e", 0.1887, 0.25, 0.3819], ["Ba", "2e", 0.2033, 0.25, 0.9609], ["Ga", "2e", 0.5398, 0.25, 0.754], ["Ge", "2e", 0.6575, 0.25, 0.297], ["N", "2e", 0.8146, 0.25, 0.8281]], "relaxed_in": "r²SCAN+rVV10", "starting_structure": "a measured one from the Crystallography Open Database"}, "ground_state": {"method": "r²SCAN+rVV10", "program": "dft", "energy_above_hull_meV_per_atom": 0, "magnetic_order": "none"}, "notes_on_the_results": {"notes": ["A separate calculation of its harmonic spectrum, by frozen waves, found no imaginary mode at its own wavevectors.", "The remaining notes are on the crystal's structure and ground state.", "In r²SCAN+rVV10, a gap as narrow as this crystal's is often half the real one, or less."]}, "run_times": {"this_property": ["r²SCAN+rVV10 relaxation in a fixed cell, 7 runs (10 atoms, 144 k-points): from 7 s (1 step) to 19 s (5 steps) on 16 vCPUs (AMD EPYC), summing to 89 s.", "r²SCAN+rVV10 finite-difference Γ-point phonons with their ground state, 3 runs (10 atoms, 336 k-points): 9.3 to 11 min each on 16 vCPUs, summing to 31 min.", "Together these used 8.6 vCPU-hours."]}}